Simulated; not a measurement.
{"formula": "CaNi2SiAs", "space_group": "I4mm", "property": "Bader charges", "method": {"name": "r²SCAN, with Bader's analysis of the density", "program": "our DFT code", "known_error": "In our tests on over 100 crystals, our DFT code's and VASP's mean charges of an element differed by 0.01 e in the median, and by about 0.3 e at most, in perchlorates, where our DFT code's match a calculation with all the electrons."}, "notes": ["A Bader charge is not an oxidation state: in a salt it's usually smaller, and in an alloy it also counts how the atoms share the space.", "Our own script averages the atoms' charges, and gives any maximum of the density on a bond between two like atoms of a non-metal or metalloid to those atoms.", "Electrons between the atoms, as in an electride, count as an atom's unless the density has a maximum there."], "structure": {"cell": {"a": 3.992, "c": 9.776}, "sites": [["Ca", "2a", 0, 0, 0], ["Ni", "4b", 0, 0.5, 0.246], ["Si", "2a", 0, 0, 0.6335], ["As", "2a", 0, 0, 0.3761]], "relaxed_in": "r²SCAN", "starting_structure": "a calculated one from the Open Quantum Materials Database"}, "values": {"mean_charges_e": {"Ca": 1.39, "Ni": -0.3, "Si": 0.06, "As": -0.86}, "mean_basin_volumes_Å3": {"Ca": 12.7, "Ni": 14.0, "Si": 16.0, "As": 21.2}}, "ground_state": {"method": "r²SCAN", "program": "our DFT code", "energy_above_hull_meV_per_atom": 118, "magnetic_order": "none"}, "run_times": {"this_property": ["Our DFT code, r²SCAN single point with Bader charges (5 atoms, 1,125 k-points): 23 s on 4 vCPUs (Intel Xeon)."]}}